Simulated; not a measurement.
{"compound": "Zr(C6H6NO)2(OtBu)2", "formula": "C20H30N2O4Zr", "g_per_mol": 453.7, "ligands_with_charges_guessed_from_their_bond_lengths": {"C6H6NO": "[O-]Cc1ccccn1, bound by 1 N and 1 O in the start", "OtBu": "CC(C)(C)[O-], bound by 1 O in the start"}, "crystal": "This packing is hypothetical. The start is the measured structure of Ti(C6H6NO)2(OtBu)2 (at 168 K, Timothy J. Boyle et al., 2007, doi:10.1021/ic0618798; COD 4307347), with its Ti replaced by Zr. A real crystal of the compound, if there is one, may pack or join in another way, which would probably make it less volatile. As it's used here, it's in P2_1/c and is made of molecules, with 8 C20H30N2O4Zr in a primitive cell.", "method": "Plane-wave PAW DFT in VASP 6.6.1, at 520 eV, without spin–orbit coupling. rev-vdW-DF2 relaxed the crystal, with its cell and in its starting symmetry unless a mode at Γ proved clearly unstable, and the free molecule. r²SCAN-D4, r²SCAN+rVV10 and, in all but the dearest crystals, PBE0-D4 are single points on those structures. The compound is taken to stay this crystal and to evaporate whole: melting, other crystal forms, the loss of a ligand and decomposition weren't calculated, so a value doesn't show that it can be sublimed. Each molecule is in a cube that keeps it over 9 Å from its images, with a dipole correction. The crystal's k-mesh is 1×1×1 for its energies, in a primitive cell of 15.2×16.6×18.0 Å, and repeats over at least 10.5 Å for its relaxation. PBE0's exact exchange is cut off at 7 Å in both phases. No larger or smaller molecule was tried in the vapour. Its vibrations weren't calculated, so it has no vapour pressure, and the crystal's stability is untested.", "known_errors": ["In a check against measurements, rev-vdW-DF2 met our marks for enthalpies and temperatures, but missed our mark for changes between like compounds. They're mostly halides, carbonyls, cyclopentadienyls and β-diketonates, with no amide or alkoxide. Some vibrations, single points and gases' shapes were redone after its first scores.", "On 69 measured crystals the enthalpy's mean error was 13% in rev-vdW-DF2, 13% in r²SCAN-D4, 19% in r²SCAN+rVV10 and 11% in PBE0-D4, with biases of +8%, +3%, +17% and +3%. Part of that is the measurements', as two of one compound differ by 13% on average, in the 39 that have several. In rev-vdW-DF2 the change between 92 like pairs was off by 14 kJ/mol (81% of its mean size), with the right sign in 40 of the 53 changes of 10 kJ/mol or more.", "On 29, the kelvins at which a measured pressure is reached were off by 8%, 12%, 8% and 12%, in that order of methods, and the pressures by a mean 1.0, 1.6, 1.0 and 1.7 powers of ten. For the 16 metal-organics, hypothetical packings included, log10 of the calculated pressure over the measured one averaged +1.2, +1.9, +0.1 and +2.4, and 9 M(acac)3's entropies of sublimation were 12 to 20% too high, which r²SCAN+rVV10's high enthalpies offset.", "Hypothetical packings were off by 24% in 25 enthalpies and 15% in 6 temperatures, in rev-vdW-DF2. The worst temperature, ZrBr4's, was off by -44%.", "A second DFT program, our DFT code, repeated 44 early crystals' static energies on the same structures. It differed by a mean 1.5% in r²SCAN+rVV10, but was always lower in rev-vdW-DF2: by 4 to 7% for compounds with carbon, and by up to 18% for halides.", "In small crystals, 680 eV (six tested) or finer grids (five) moved the static energies by 0.6% at most. Another 3 Å on the least vacuum and the mesh's least repeat (eleven) moved them by up to 0.3%, or 2% in SbI3. A larger cell for the vibrations moved six crystals' entropies by up to 1.6%, and their lowest optical modes by up to 7%, but in 39 whose first cell had forces of over 0.04 eV/Å it moved the entropy by up to 6%, and in 17 of those a low mode by 10 to 58%. ", "For a random 30 early molecules of over 35 atoms, a longer search of the gas's shapes, from another seed, gained at most 0.6 kJ/mol (0.3% of the static energy). "], "spin": {"net_unpaired_electrons": "0", "about": "No other spin of the crystal's own molecule was calculated."}, "sublimation": [{"change": "Zr(C6H6NO)2(OtBu)2, crystal → Zr(C6H6NO)2(OtBu)2, gas", "static_energy_kJ_per_mol": {"rev-vdW-DF2": 154.1, "r²SCAN-D4": 144.1, "r²SCAN+rVV10": 162.0, "PBE0-D4": 140.1, "range": "21.9 kJ/mol, 15% of their mean size"}, "enthalpy_at_298_K_kJ_per_mol_guessed_as_2RT_less": {"rev-vdW-DF2": 149.1, "r²SCAN-D4": 139.1, "r²SCAN+rVV10": 157.1, "PBE0-D4": 135.1, "range": "22.0 kJ/mol, 15% of their mean size"}}], "parts_of_the_first_static_energy_kJ_per_mol": {"parting_the_rigid_molecules_in_rev-vdW-DF2": 164.3, "their_relaxing_in_the_gas_in_rev-vdW-DF2": -10.2, "the_D4_term_of_r²SCAN-D4": 83.9, "the_D4_term_of_PBE0-D4": 135.5}, "in_rev-vdW-DF2": {"mean_bonds_Å": {"relaxed_crystal": {"Zr–O": 2.021, "Zr–N": 2.41}, "gas": {"Zr–O": 2.01, "Zr–N": 2.426}}, "crystal": {"density_g_per_cm3": 1.354, "short_contacts_between_molecules_Å": {"O···H": 2.26, "C···H": 2.54, "H···H": 2.04, "Zr···C": 4.26}, "space_group": "P2_1/c", "hall_symbol": "-P 2ybc", "cell_Å_and_degrees": [15.243, 18.011, 16.581, 90.0, 102.104, 90.0], "fractional_sites": "Zr 0.3770 0.6880 0.3874; Zr 0.8244 0.7996 0.3286; O 0.2850 0.6565 0.2822; O 0.5068 0.6872 0.4531; O 0.3038 0.6474 0.4641; O 0.3586 0.7964 0.3898; O 0.7501 0.8340 0.2158; O 0.9469 0.7991 0.4099; O 0.7395 0.8374 0.3935; O 0.8084 0.6910 0.3270; N 0.4443 0.7022 0.2693; N 0.4418 0.5675 0.3779; N 0.9140 0.7901 0.2250; N 0.8915 0.9211 0.3316; C 0.5020 0.7253 0.1227; C 0.5260 0.4298 0.3873; C 0.5596 0.7391 0.1987; C 0.4370 0.4375 0.3448; C 0.4159 0.6989 0.1215; C 0.5719 0.4920 0.4239; C 0.5278 0.7278 0.2704; C 0.3977 0.5073 0.3421; C 0.3897 0.6867 0.1963; C 0.5280 0.5605 0.4177; C 0.2989 0.6559 0.2017; C 0.5709 0.6315 0.4553; C 0.1531 0.6939 0.4298; C 0.2167 0.6371 0.5685; C 0.1843 0.5570 0.4410; C 0.3888 0.9243 0.4267; C 0.3746 0.8802 0.2808; C 0.2386 0.8823 0.3444; C 0.2153 0.6338 0.4759; C 0.3404 0.8701 0.3607; C 0.9998 0.7719 0.0939; C 0.9800 0.0571 0.3497; C 0.0457 0.7582 0.1749; C 0.8963 0.0502 0.2961; C 0.9111 0.7960 0.0799; C 0.0183 0.9951 0.3935; C 0.0001 0.7672 0.2384; C 0.8551 0.9810 0.2885; C 0.8705 0.8057 0.1474; C 0.9718 0.9278 0.3834; C 0.7758 0.8340 0.1400; C 0.0069 0.8578 0.4290; C 0.7745 0.9354 0.4924; C 0.6361 0.9394 0.3790; C 0.6480 0.8463 0.4942; C 0.7987 0.6118 0.2094; C 0.7503 0.5688 0.3374; C 0.9140 0.5902 0.3406; C 0.6996 0.8893 0.4394; C 0.8180 0.6161 0.3038; H 0.5227 0.7370 0.0646; H 0.5592 0.3756 0.3935; H 0.6277 0.7603 0.2029; H 0.3972 0.3907 0.3153; H 0.3691 0.6887 0.0629; H 0.6406 0.4869 0.4591; H 0.5690 0.7403 0.3312; H 0.3281 0.5173 0.3111; H 0.2462 0.6884 0.1594; H 0.2939 0.5985 0.1756; H 0.6067 0.6200 0.5195; H 0.6237 0.6485 0.4215; H 0.1761 0.7489 0.4547; H 0.0828 0.6859 0.4349; H 0.1566 0.6928 0.3640; H 0.2650 0.5965 0.6018; H 0.1501 0.6247 0.5813; H 0.2377 0.6928 0.5927; H 0.1877 0.5543 0.3755; H 0.1146 0.5456 0.4465; H 0.2275 0.5129 0.4743; H 0.3626 0.9192 0.4835; H 0.3796 0.9823 0.4048; H 0.4611 0.9120 0.4417; H 0.3396 0.8420 0.2329; H 0.4469 0.8683 0.2918; H 0.3638 0.9376 0.2575; H 0.2043 0.8409 0.2996; H 0.2202 0.9382 0.3194; H 0.2145 0.8758 0.4022; H 0.0317 0.7636 0.0415; H 0.0150 0.1104 0.3569; H 0.1157 0.7400 0.1888; H 0.8627 0.0971 0.2606; H 0.8734 0.8064 0.0171; H 0.0836 0.9983 0.4356; H 0.0313 0.7557 0.3027; H 0.7904 0.9711 0.2469; H 0.7722 0.8908 0.1126; H 0.7299 0.7993 0.0938; H 0.0219 0.8701 0.4964; H 0.0730 0.8447 0.4137; H 0.8235 0.8979 0.5305; H 0.7479 0.9736 0.5334; H 0.8092 0.9684 0.4525; H 0.6739 0.9697 0.3396; H 0.6023 0.9802 0.4117; H 0.5845 0.9058 0.3387; H 0.5955 0.8112 0.4569; H 0.6160 0.8844 0.5315; H 0.6945 0.8100 0.5366; H 0.7295 0.6303 0.1837; H 0.8067 0.5548 0.1881; H 0.8450 0.6482 0.1849; H 0.7621 0.5743 0.4050; H 0.7565 0.5096 0.3223; H 0.6813 0.5871 0.3107; H 0.9630 0.6249 0.3176; H 0.9241 0.5319 0.3243; H 0.9277 0.5950 0.4085"}, "gas": {"Zr(C6H6NO)2(OtBu)2": {"search": "The learned potential OrbMol-v2 relaxed 32 shaken starts, with any groups turned, and no other isomer tried. DFT relaxed the shape that it has in the crystal's start, and the potential's lowest. The second ended lower, by 0.5 kJ/mol.", "ligand_atoms_at_bonding_distance": "Zr has 2 N and 4 O", "dipole_D": 6.76, "structure_Å": "Zr -0.016 -0.002 0.558; O -1.354 1.407 -0.123; O 1.359 -1.406 -0.059; O -1.232 -1.041 1.692; O 1.134 1.025 1.768; N 0.974 1.256 -1.265; N -0.901 -1.245 -1.329; C 1.952 2.925 -3.256; C -1.764 -2.896 -3.387; C 2.748 1.895 -2.742; C -2.588 -1.870 -2.910; C 0.667 3.102 -2.756; C -0.509 -3.077 -2.817; C 2.219 1.082 -1.748; C -2.116 -1.066 -1.881; C 0.205 2.245 -1.751; C -0.105 -2.230 -1.780; C -1.166 2.351 -1.117; C 1.228 -2.341 -1.071; C -1.675 -3.395 1.649; C -3.504 -1.703 2.040; C -1.726 -2.066 3.791; C 3.382 1.684 2.250; C 1.578 3.379 1.772; C 1.508 2.032 3.901; C -2.029 -2.044 2.288; C 1.896 2.023 2.417; H 2.336 3.583 -4.038; H -2.103 -3.546 -4.196; H 3.761 1.727 -3.107; H -3.579 -1.698 -3.330; H 0.019 3.897 -3.131; H 0.159 -3.869 -3.162; H 2.781 0.260 -1.297; H -2.703 -0.247 -1.455; H -1.284 3.386 -0.722; H -1.926 2.256 -1.929; H 1.324 -3.380 -0.679; H 2.033 -2.239 -1.837; H -1.894 -3.372 0.570; H -2.252 -4.216 2.104; H -0.602 -3.601 1.783; H -3.736 -0.714 2.462; H -4.170 -2.451 2.499; H -3.706 -1.671 0.957; H -0.659 -2.283 3.955; H -2.327 -2.831 4.309; H -1.949 -1.083 4.232; H 3.591 0.691 2.676; H 4.021 2.427 2.752; H 3.645 1.662 1.180; H 1.858 3.366 0.706; H 2.129 4.196 2.265; H 0.499 3.585 1.846; H 0.434 2.248 4.006; H 2.078 2.792 4.459; H 1.706 1.044 4.345"}}}, "run_times": ["r²SCAN single point on a molecule, to choose its spin, in VASP (57 atoms): 96 s on 16 vCPUs (Intel Xeon).", "rev-vdW-DF2 relaxation of a crystal and its cell in VASP, 2 runs (456 atoms): 3,645 to 10,951 s each on 32 vCPUs (Intel Xeon).", "single points on a crystal, up to r²SCAN+rVV10, in VASP (456 atoms): 2,153 s on 32 vCPUs (AMD EPYC).", "single points on a crystal, up to PBE0, in VASP (456 atoms): 10,682 s on 32 vCPUs (AMD EPYC).", "rev-vdW-DF2 single point on a molecule in its crystal's shape, in VASP, 2 runs (57 atoms): 228 to 252 s each on 16 vCPUs (AMD EPYC).", "a search of a molecule's shapes, with the learned potential OrbMol-v2 (57 atoms): 145 s on 8 vCPUs (AMD EPYC).", "rev-vdW-DF2 relaxation of a molecule in VASP, 2 runs (57 atoms): 1,125 to 3,110 s each on 16 vCPUs (Intel Xeon).", "single points on a molecule, up to r²SCAN+rVV10, in VASP (57 atoms): 682 s on 16 vCPUs (AMD EPYC).", "single points on a molecule, up to PBE0, in VASP (57 atoms): 1,375 s on 16 vCPUs (Intel Xeon)."]}